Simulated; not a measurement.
{"material": "amorphous Sn₀.₈Hf₀.₂O₁.₂₂N₀.₅₂ on GaN", "family": "amorphous insulators on GaN and silicon carbide", "design": {"channel": "GaN", "host": "Sn", "guest": "Hf", "share": 0.2, "nitrogen": 0.3}, "what": "one periodic stack of amorphous Sn₀.₈Hf₀.₂O₁.₂₂N₀.₅₂ and GaN(0001), with two interfaces", "formula": "Ga120Hf9Sn36H18N146O60", "method": "Quenched from the melt with the learned potential PET-MAD, and partly relaxed in r²SCAN with the channel's inner planes held. The barriers use this stack's line-up, HSE06 edges for the channel, and dielectric-dependent PBE0 edges for the vibrating glass. The channel is two mirrored halves, whose backs are capped with hydrogen and face each other across a gap.", "check_against_measurements": {"summary": "Barriers for holes were compared with 18 photoemission values from three groups, mostly of simple oxides on GaN. A change of insulator within one group's values was 0.63 eV off, against 1.03 eV for predicting no change, but among the metal oxides alone it was hardly better than predicting no change. Barriers for electrons failed the same check (1.6 eV off, no better than no change), and oxynitrides, the interface's own dipole and the other properties are unchecked.", "properties": {"barrier for holes": {"bar": "missed, with an error in a change of 0.63 eV, where 0.5 was allowed and predicting no change gives 1.03", "least_change_taken_as_resolved": "0.65 eV"}}, "failed": {"barrier for electrons": "an error in a change of 1.63 eV, against a bar of 0.50 and 1.60 for predicting no change"}}, "caveats": ["By our own rule, a cell is partly crystallised if its cations' strongest Bragg peak is over half a perfect crystal's. Glassy ones have 0.15 to 0.4 of it, and some lie between.", "The hybrid's gaps of these glasses can miss those of real films by about 2 eV either way. Silica's is 9.9 eV against a measured 8.9 (Afanas'ev and Stesmans, 2000), and MgO's barriers on GaN are 2.3 eV for holes and 0.1 for electrons, against a measured 1.2 and 2.8 (Supardan and colleagues, 2019)."], "caution": "Some of these results are doubtful; see the notes after them.", "quench_ps": 13.8, "partly_crystallised": false, "strongest_bragg_peak_of_the_cations": 0.292, "barriers_ev": {"electrons": -0.752, "holes": 0.038}, "r2scan_gap_at_one_k_point_ev": 1.081, "largest_force_left_ev_angstrom": 0.125, "structure_from_learned_potential": {"lattice_angstrom": [[9.567, 5.524, 0.0], [-9.567, 5.524, 0.0], [0.0, 0.0, 47.615]], "sites_fractional": [["Ga", 0.9987, 0.5015, 0.5875], ["Ga", 0.1638, 0.8335, 0.5911], ["Ga", 0.9971, 0.001, 0.5887], ["Ga", 0.1653, 0.333, 0.5875], ["Ga", 0.3337, 0.6728, 0.5869], ["Ga", 0.3276, 0.163, 0.5895], ["Ga", 0.499, 0.5032, 0.5886], ["Ga", 0.6665, 0.8379, 0.5893], ["Ga", 0.4997, 0.0032, 0.5888], ["Ga", 0.6627, 0.3349, 0.5885], ["Ga", 0.8342, 0.6686, 0.5866], ["Ga", 0.8327, 0.1703, 0.5886], ["N", 0.1656, 0.6706, 0.5751], ["N", 0.3317, 0.9997, 0.5762], ["N", 0.1644, 0.1664, 0.5756], ["N", 0.3321, 0.5023, 0.576], ["N", 0.5017, 0.8379, 0.5754], ["N", 0.4931, 0.3328, 0.576], ["N", 0.6653, 0.6698, 0.5758], ["N", 0.8324, 0.0029, 0.5758], ["N", 0.666, 0.1685, 0.5759], ["N", 0.8306, 0.5, 0.5747], ["N", 0.001, 0.837, 0.5758], ["N", 0.9991, 0.333, 0.575], ["Ga", 0.1663, 0.6678, 0.5344], ["Ga", 0.3328, 0.9996, 0.535], ["Ga", 0.1667, 0.1664, 0.5345], ["Ga", 0.3333, 0.5002, 0.5344], ["Ga", 0.5007, 0.8343, 0.5344], ["Ga", 0.4989, 0.3329, 0.5348], ["Ga", 0.6663, 0.6672, 0.5345], ["Ga", 0.8333, 0.0003, 0.5346], ["Ga", 0.6666, 0.1668, 0.5346], ["Ga", 0.833, 0.4996, 0.5341], ["Ga", 0.0012, 0.8342, 0.5346], ["Ga", 0.9996, 0.3331, 0.5342], ["N", 0.0, 0.5, 0.5213], ["N", 0.1667, 0.8333, 0.5213], ["N", 0.0, 0.0, 0.5213], ["N", 0.1667, 0.3333, 0.5213], ["N", 0.3333, 0.6667, 0.5213], ["N", 0.3333, 0.1667, 0.5213], ["N", 0.5, 0.5, 0.5213], ["N", 0.6667, 0.8333, 0.5213], ["N", 0.5, 0.0, 0.5213], ["N", 0.6667, 0.3333, 0.5213], ["N", 0.8333, 0.6667, 0.5213], ["N", 0.8333, 0.1667, 0.5213], ["Ga", 0.0, 0.5, 0.4802], ["Ga", 0.1667, 0.8333, 0.4802], ["Ga", 0.0, 0.0, 0.4802], ["Ga", 0.1667, 0.3333, 0.4802], ["Ga", 0.3333, 0.6667, 0.4802], ["Ga", 0.3333, 0.1667, 0.4802], ["Ga", 0.5, 0.5, 0.4802], ["Ga", 0.6667, 0.8333, 0.4802], ["Ga", 0.5, 0.0, 0.4802], ["Ga", 0.6667, 0.3333, 0.4802], ["Ga", 0.8333, 0.6667, 0.4802], ["Ga", 0.8333, 0.1667, 0.4802], ["N", 0.1667, 0.6667, 0.4667], ["N", 0.3333, 1.0, 0.4667], ["N", 0.1667, 0.1667, 0.4667], ["N", 0.3333, 0.5, 0.4667], ["N", 0.5, 0.8333, 0.4667], ["N", 0.5, 0.3333, 0.4667], ["N", 0.6667, 0.6667, 0.4667], ["N", 0.8333, 1.0, 0.4667], ["N", 0.6667, 0.1667, 0.4667], ["N", 0.8333, 0.5, 0.4667], ["N", 0.0, 0.8333, 0.4667], ["N", 1.0, 0.3333, 0.4667], ["Ga", 0.1667, 0.6667, 0.4256], ["Ga", 0.3333, 1.0, 0.4256], ["Ga", 0.1667, 0.1667, 0.4256], ["Ga", 0.3333, 0.5, 0.4256], ["Ga", 0.5, 0.8333, 0.4256], ["Ga", 0.5, 0.3333, 0.4256], ["Ga", 0.6667, 0.6667, 0.4256], ["Ga", 0.8333, 1.0, 0.4256], ["Ga", 0.6667, 0.1667, 0.4256], ["Ga", 0.8333, 0.5, 0.4256], ["Ga", 0.0, 0.8333, 0.4256], ["Ga", 1.0, 0.3333, 0.4256], ["N", 0.0, 0.5, 0.4122], ["N", 0.1667, 0.8333, 0.4122], ["N", 0.0, 0.0, 0.4122], ["N", 0.1667, 0.3333, 0.4122], ["N", 0.3333, 0.6667, 0.4122], ["N", 0.3333, 0.1667, 0.4122], ["N", 0.5, 0.5, 0.4122], ["N", 0.6667, 0.8333, 0.4122], ["N", 0.5, 0.0, 0.4122], ["N", 0.6667, 0.3333, 0.4122], ["N", 0.8333, 0.6667, 0.4122], ["N", 0.8333, 0.1667, 0.4122], ["Ga", 0.0, 0.5, 0.3711], ["Ga", 0.1667, 0.8333, 0.3711], ["Ga", 0.0, 0.0, 0.3711], ["Ga", 0.1667, 0.3333, 0.3711], ["Ga", 0.3333, 0.6667, 0.3711], ["Ga", 0.3333, 0.1667, 0.3711], ["Ga", 0.5, 0.5, 0.3711], ["Ga", 0.6667, 0.8333, 0.3711], ["Ga", 0.5, 0.0, 0.3711], ["Ga", 0.6667, 0.3333, 0.3711], ["Ga", 0.8333, 0.6667, 0.3711], ["Ga", 0.8333, 0.1667, 0.3711], ["N", 0.1667, 0.6667, 0.3576], ["N", 0.3333, 1.0, 0.3576], ["N", 0.1667, 0.1667, 0.3576], ["N", 0.3333, 0.5, 0.3576], ["N", 0.5, 0.8333, 0.3576], ["N", 0.5, 0.3333, 0.3576], ["N", 0.6667, 0.6667, 0.3576], ["N", 0.8333, 1.0, 0.3576], ["N", 0.6667, 0.1667, 0.3576], ["N", 0.8333, 0.5, 0.3576], ["N", 0.0, 0.8333, 0.3576], ["N", 1.0, 0.3333, 0.3576], ["H", 0.3333, 1.0, 0.3362], ["H", 0.1667, 0.1667, 0.3362], ["H", 0.3333, 0.5, 0.3362], ["H", 0.5, 0.8333, 0.3362], ["H", 0.6667, 0.6667, 0.3362], ["H", 0.6667, 0.1667, 0.3362], ["H", 0.8333, 0.5, 0.3362], ["H", 0.0, 0.8333, 0.3362], ["H", 1.0, 0.3333, 0.3362], ["Ga", 0.0074, 0.4995, 0.0011], ["Ga", 0.1676, 0.835, 0.999], ["Ga", 0.0057, 0.0021, 1.0], ["Ga", 0.1675, 0.3309, 0.9998], ["Ga", 0.3392, 0.6675, 0.997], ["Ga", 0.3383, 0.1682, 0.0016], ["Ga", 0.5065, 0.5052, 0.0009], ["Ga", 0.6732, 0.8372, 0.9986], ["Ga", 0.503, 0.9995, 0.0002], ["Ga", 0.6693, 0.3329, 0.003], ["Ga", 0.84, 0.6667, 0.002], ["Ga", 0.8398, 0.1727, 0.0015], ["N", 0.1728, 0.6695, 0.0125], ["N", 0.3381, 0.0008, 0.014], ["N", 0.1714, 0.1681, 0.0144], ["N", 0.3352, 0.5009, 0.0125], ["N", 0.5038, 0.8326, 0.0131], ["N", 0.5034, 0.3364, 0.0145], ["N", 0.6723, 0.6712, 0.0142], ["N", 0.8402, 0.0048, 0.0134], ["N", 0.6685, 0.1649, 0.0142], ["N", 0.8392, 0.4977, 0.0149], ["N", 0.0049, 0.8367, 0.0147], ["N", 0.0048, 0.3346, 0.0149], ["Ga", 0.1683, 0.6677, 0.0537], ["Ga", 0.3339, 0.9997, 0.0544], ["Ga", 0.1668, 0.1667, 0.0548], ["Ga", 0.3332, 0.5006, 0.0537], ["Ga", 0.5003, 0.8326, 0.0538], ["Ga", 0.4999, 0.3339, 0.055], ["Ga", 0.6674, 0.6678, 0.0546], ["Ga", 0.8343, 0.0, 0.0543], ["Ga", 0.6664, 0.1656, 0.0549], ["Ga", 0.8346, 0.5, 0.0551], ["Ga", 0.0013, 0.8344, 0.0548], ["Ga", 0.0008, 0.3336, 0.0551], ["N", 0.0, 0.5, 0.068], ["N", 0.1667, 0.8333, 0.068], ["N", 0.0, 0.0, 0.068], ["N", 0.1667, 0.3333, 0.068], ["N", 0.3333, 0.6667, 0.068], ["N", 0.3333, 0.1667, 0.068], ["N", 0.5, 0.5, 0.068], ["N", 0.6667, 0.8333, 0.068], ["N", 0.5, 0.0, 0.068], ["N", 0.6667, 0.3333, 0.068], ["N", 0.8333, 0.6667, 0.068], ["N", 0.8333, 0.1667, 0.068], ["Ga", 0.0, 0.5, 0.1091], ["Ga", 0.1667, 0.8333, 0.1091], ["Ga", 0.0, 0.0, 0.1091], ["Ga", 0.1667, 0.3333, 0.1091], ["Ga", 0.3333, 0.6667, 0.1091], ["Ga", 0.3333, 0.1667, 0.1091], ["Ga", 0.5, 0.5, 0.1091], ["Ga", 0.6667, 0.8333, 0.1091], ["Ga", 0.5, 0.0, 0.1091], ["Ga", 0.6667, 0.3333, 0.1091], ["Ga", 0.8333, 0.6667, 0.1091], ["Ga", 0.8333, 0.1667, 0.1091], ["N", 0.1667, 0.6667, 0.1225], ["N", 0.3333, 1.0, 0.1225], ["N", 0.1667, 0.1667, 0.1225], ["N", 0.3333, 0.5, 0.1225], ["N", 0.5, 0.8333, 0.1225], ["N", 0.5, 0.3333, 0.1225], ["N", 0.6667, 0.6667, 0.1225], ["N", 0.8333, 1.0, 0.1225], ["N", 0.6667, 0.1667, 0.1225], ["N", 0.8333, 0.5, 0.1225], ["N", 0.0, 0.8333, 0.1225], ["N", 1.0, 0.3333, 0.1225], ["Ga", 0.1667, 0.6667, 0.1636], ["Ga", 0.3333, 1.0, 0.1636], ["Ga", 0.1667, 0.1667, 0.1636], ["Ga", 0.3333, 0.5, 0.1636], ["Ga", 0.5, 0.8333, 0.1636], ["Ga", 0.5, 0.3333, 0.1636], ["Ga", 0.6667, 0.6667, 0.1636], ["Ga", 0.8333, 1.0, 0.1636], ["Ga", 0.6667, 0.1667, 0.1636], ["Ga", 0.8333, 0.5, 0.1636], ["Ga", 0.0, 0.8333, 0.1636], ["Ga", 1.0, 0.3333, 0.1636], ["N", 0.0, 0.5, 0.1771], ["N", 0.1667, 0.8333, 0.1771], ["N", 0.0, 0.0, 0.1771], ["N", 0.1667, 0.3333, 0.1771], ["N", 0.3333, 0.6667, 0.1771], ["N", 0.3333, 0.1667, 0.1771], ["N", 0.5, 0.5, 0.1771], ["N", 0.6667, 0.8333, 0.1771], ["N", 0.5, 0.0, 0.1771], ["N", 0.6667, 0.3333, 0.1771], ["N", 0.8333, 0.6667, 0.1771], ["N", 0.8333, 0.1667, 0.1771], ["Ga", 0.0, 0.5, 0.2182], ["Ga", 0.1667, 0.8333, 0.2182], ["Ga", 0.0, 0.0, 0.2182], ["Ga", 0.1667, 0.3333, 0.2182], ["Ga", 0.3333, 0.6667, 0.2182], ["Ga", 0.3333, 0.1667, 0.2182], ["Ga", 0.5, 0.5, 0.2182], ["Ga", 0.6667, 0.8333, 0.2182], ["Ga", 0.5, 0.0, 0.2182], ["Ga", 0.6667, 0.3333, 0.2182], ["Ga", 0.8333, 0.6667, 0.2182], ["Ga", 0.8333, 0.1667, 0.2182], ["N", 0.1667, 0.6667, 0.2316], ["N", 0.3333, 1.0, 0.2316], ["N", 0.1667, 0.1667, 0.2316], ["N", 0.3333, 0.5, 0.2316], ["N", 0.5, 0.8333, 0.2316], ["N", 0.5, 0.3333, 0.2316], ["N", 0.6667, 0.6667, 0.2316], ["N", 0.8333, 1.0, 0.2316], ["N", 0.6667, 0.1667, 0.2316], ["N", 0.8333, 0.5, 0.2316], ["N", 0.0, 0.8333, 0.2316], ["N", 1.0, 0.3333, 0.2316], ["H", 0.3333, 1.0, 0.253], ["H", 0.1667, 0.1667, 0.253], ["H", 0.3333, 0.5, 0.253], ["H", 0.5, 0.8333, 0.253], ["H", 0.6667, 0.6667, 0.253], ["H", 0.6667, 0.1667, 0.253], ["H", 0.8333, 0.5, 0.253], ["H", 0.0, 0.8333, 0.253], ["H", 1.0, 0.3333, 0.253], ["N", 0.744, 0.209, 0.7794], ["O", 0.8179, 0.9293, 0.8041], ["O", 0.573, 0.6452, 0.9131], ["Sn", 0.1653, 0.509, 0.6445], ["Sn", 0.0049, 0.3132, 0.9357], ["Hf", 0.0933, 0.7362, 0.7738], ["Sn", 0.339, 0.9343, 0.7228], ["O", 0.5146, 0.9932, 0.9607], ["N", 0.4083, 0.7921, 0.737], ["O", 0.9162, 0.7305, 0.7893], ["Sn", 0.6633, 0.2811, 0.7154], ["Hf", 0.3623, 0.7907, 0.8217], ["N", 0.249, 0.6451, 0.6802], ["Hf", 0.4756, 0.0462, 0.8816], ["N", 0.4338, 0.3278, 0.6866], ["O", 0.5007, 0.9959, 0.6287], ["O", 0.2087, 0.8448, 0.8129], ["Sn", 0.1266, 0.9679, 0.6545], ["Hf", 0.0637, 0.4949, 0.705], ["N", 0.1277, 0.4468, 0.7407], ["N", 0.3937, 0.4063, 0.8616], ["O", 0.937, 0.5499, 0.6824], ["N", 0.6284, 0.7225, 0.6885], ["N", 0.1595, 0.4448, 0.91], ["N", 0.8909, 0.4636, 0.8373], ["Sn", 0.1366, 0.9634, 0.8352], ["O", 0.6637, 0.336, 0.9641], ["O", 0.8913, 0.1141, 0.9159], ["O", 0.3897, 0.6404, 0.887], ["N", 0.0231, 0.1035, 0.7366], ["O", 0.672, 0.841, 0.6285], ["O", 0.6083, 0.0178, 0.9041], ["Sn", 0.8138, 0.8998, 0.7038], ["N", 0.6549, 0.3363, 0.6279], ["Hf", 0.072, 0.4934, 0.8181], ["Sn", 0.6653, 0.0675, 0.6558], ["N", 0.1788, 0.8622, 0.9599], ["O", 0.3175, 0.9022, 0.9033], ["O", 0.3681, 0.2854, 0.7465], ["Sn", 0.2475, 0.287, 0.7076], ["N", 0.6949, 0.4784, 0.7301], ["N", 0.9953, 0.494, 0.6265], ["Sn", 0.001, 0.1555, 0.8211], ["Sn", 0.8442, 0.4946, 0.9453], ["O", 0.5039, 0.908, 0.6781], ["Sn", 0.3264, 0.8376, 0.6518], ["N", 0.8545, 0.6617, 0.9637], ["O", 0.5184, 0.7164, 0.8339], ["O", 0.1374, 0.302, 0.9625], ["Sn", 0.5046, 0.3377, 0.9418], ["Sn", 0.3273, 0.8397, 0.9411], ["Hf", 0.9165, 0.9872, 0.8896], ["O", 0.001, 0.0136, 0.6283], ["N", 0.1649, 0.8379, 0.6313], ["O", 0.8653, 0.3371, 0.7224], ["O", 0.3166, 0.1605, 0.6293], ["Sn", 0.4449, 0.7232, 0.6991], ["N", 0.6998, 0.8583, 0.9596], ["N", 0.2152, 0.9354, 0.7545], ["O", 0.7044, 0.5618, 0.8642], ["Sn", 0.3151, 0.5863, 0.7571], ["Sn", 0.1251, 0.0119, 0.9495], ["O", 0.1355, 0.0777, 0.9091], ["O", 0.9981, 0.4721, 0.9619], ["Sn", 0.3641, 0.5499, 0.9284], ["N", 0.9921, 0.1346, 0.7562], ["O", 0.5093, 0.5116, 0.6291], ["O", 0.2273, 0.6219, 0.8442], ["Sn", 0.2306, 0.4683, 0.8704], ["O", 0.7082, 0.5463, 0.6715], ["Sn", 0.3126, 0.2221, 0.8896], ["O", 0.9275, 0.8248, 0.681], ["Sn", 0.6165, 0.0115, 0.7602], ["Sn", 0.9997, 0.1725, 0.6516], ["Sn", 0.5673, 0.5162, 0.7041], ["O", 0.8882, 0.8159, 0.7338], ["O", 0.7302, 0.8514, 0.8692], ["O", 0.0427, 0.0697, 0.8562], ["O", 0.3732, 0.4894, 0.7843], ["O", 0.9679, 0.7891, 0.8477], ["O", 0.1152, 0.1163, 0.6767], ["Sn", 0.7007, 0.39, 0.8859], ["Sn", 0.6822, 0.6867, 0.6463], ["O", 0.3571, 0.3639, 0.9213], ["Sn", 0.8893, 0.6583, 0.7096], ["O", 0.8329, 0.667, 0.626], ["O", 0.5205, 0.5133, 0.9621], ["O", 0.1594, 0.3346, 0.6277], ["O", 0.6279, 0.6497, 0.7625], ["Sn", 0.7531, 0.255, 0.8228], ["N", 0.126, 0.0844, 0.8026], ["N", 0.3199, 0.1, 0.8561], ["O", 0.7366, 0.9331, 0.7427], ["O", 0.6943, 0.502, 0.9203], ["O", 0.05, 0.6625, 0.7312], ["O", 0.8316, 0.1905, 0.9625], ["O", 0.8239, 0.0505, 0.6786], ["O", 0.0849, 0.3456, 0.8441], ["O", 0.6784, 0.2304, 0.6764], ["Sn", 0.833, 0.493, 0.645], ["O", 0.892, 0.8413, 0.9154], ["O", 0.6341, 0.4874, 0.8103], ["O", 0.2672, 0.9396, 0.6838], ["N", 0.5303, 0.0966, 0.7342], ["O", 0.4455, 0.2463, 0.7947], ["O", 0.2341, 0.6586, 0.7883], ["O", 0.0541, 0.3522, 0.6756], ["Hf", 0.7339, 0.714, 0.9396], ["O", 0.4084, 0.5402, 0.7216], ["Sn", 0.4844, 0.3226, 0.6461], ["Sn", 0.8009, 0.8158, 0.7712], ["Hf", 0.5219, 0.4519, 0.7734], ["Sn", 0.5635, 0.638, 0.8705], ["O", 0.0365, 0.3222, 0.7954], ["Sn", 0.9363, 0.3457, 0.7619], ["Sn", 0.2698, 0.1207, 0.7725], ["O", 0.3311, 0.6784, 0.6263], ["O", 0.4911, 0.9413, 0.8478], ["O", 0.972, 0.5222, 0.7826], ["O", 0.3398, 0.1744, 0.9627], ["O", 0.8329, 0.1605, 0.6291], ["N", 0.8152, 0.1232, 0.8397], ["O", 0.8496, 0.3854, 0.9116], ["Hf", 0.6956, 0.0206, 0.94], ["Sn", 0.6717, 0.9189, 0.8331], ["N", 0.5014, 0.2327, 0.9046], ["Sn", 0.8316, 0.6105, 0.8286], ["Sn", 0.4671, 0.2992, 0.8351], ["N", 0.6116, 0.2482, 0.8522], ["N", 0.3478, 0.679, 0.9569], ["O", 0.5354, 0.8978, 0.795]]}, "structure_after_r2scan": {"lattice_angstrom": [[9.567, 5.524, 0.0], [-9.567, 5.524, 0.0], [0.0, 0.0, 47.615]], "sites_fractional": [["Ga", 0.9994, 0.5015, 0.5875], ["Ga", 0.1636, 0.8333, 0.591], ["Ga", 0.9965, 0.9991, 0.5891], ["Ga", 0.1639, 0.3302, 0.5876], ["Ga", 0.3336, 0.6706, 0.5872], ["Ga", 0.3305, 0.1641, 0.5901], ["Ga", 0.4977, 0.4986, 0.589], ["Ga", 0.666, 0.8353, 0.589], ["Ga", 0.4979, 0.0012, 0.5882], ["Ga", 0.6644, 0.3337, 0.5882], ["Ga", 0.8325, 0.6677, 0.5866], ["Ga", 0.8315, 0.1688, 0.5879], ["N", 0.1668, 0.6706, 0.5749], ["N", 0.3306, 0.999, 0.5759], ["N", 0.1648, 0.1645, 0.5758], ["N", 0.3315, 0.5, 0.576], ["N", 0.5009, 0.8359, 0.5752], ["N", 0.4954, 0.3319, 0.5755], ["N", 0.6635, 0.6666, 0.5754], ["N", 0.8322, 0.001, 0.5755], ["N", 0.6645, 0.1663, 0.5751], ["N", 0.8319, 0.5007, 0.5745], ["N", 0.9999, 0.8353, 0.5757], ["N", 0.9991, 0.3329, 0.5747], ["Ga", 0.1666, 0.668, 0.5345], ["Ga", 0.3326, 0.9997, 0.5351], ["Ga", 0.1668, 0.1661, 0.5348], ["Ga", 0.3333, 0.4999, 0.5347], ["Ga", 0.5006, 0.8341, 0.5345], ["Ga", 0.499, 0.3328, 0.5348], ["Ga", 0.6659, 0.6666, 0.5345], ["Ga", 0.8334, 0.0, 0.5347], ["Ga", 0.6663, 0.1665, 0.5344], ["Ga", 0.8331, 0.4998, 0.5341], ["Ga", 0.0011, 0.8341, 0.5347], ["Ga", 0.9998, 0.3332, 0.5342], ["N", 0.0, 0.5, 0.5213], ["N", 0.1667, 0.8333, 0.5213], ["N", 0.0, 0.0, 0.5213], ["N", 0.1667, 0.3333, 0.5213], ["N", 0.3333, 0.6667, 0.5213], ["N", 0.3333, 0.1667, 0.5213], ["N", 0.5, 0.5, 0.5213], ["N", 0.6667, 0.8333, 0.5213], ["N", 0.5, 0.0, 0.5213], ["N", 0.6667, 0.3333, 0.5213], ["N", 0.8333, 0.6667, 0.5213], ["N", 0.8333, 0.1667, 0.5213], ["Ga", 0.0, 0.5, 0.4802], ["Ga", 0.1667, 0.8333, 0.4802], ["Ga", 0.0, 0.0, 0.4802], ["Ga", 0.1667, 0.3333, 0.4802], ["Ga", 0.3333, 0.6667, 0.4802], ["Ga", 0.3333, 0.1667, 0.4802], ["Ga", 0.5, 0.5, 0.4802], ["Ga", 0.6667, 0.8333, 0.4802], ["Ga", 0.5, 0.0, 0.4802], ["Ga", 0.6667, 0.3333, 0.4802], ["Ga", 0.8333, 0.6667, 0.4802], ["Ga", 0.8333, 0.1667, 0.4802], ["N", 0.1667, 0.6667, 0.4667], ["N", 0.3333, 1.0, 0.4667], ["N", 0.1667, 0.1667, 0.4667], ["N", 0.3333, 0.5, 0.4667], ["N", 0.5, 0.8333, 0.4667], ["N", 0.5, 0.3333, 0.4667], ["N", 0.6667, 0.6667, 0.4667], ["N", 0.8333, 1.0, 0.4667], ["N", 0.6667, 0.1667, 0.4667], ["N", 0.8333, 0.5, 0.4667], ["N", 0.0, 0.8333, 0.4667], ["N", 1.0, 0.3333, 0.4667], ["Ga", 0.1667, 0.6667, 0.4256], ["Ga", 0.3333, 1.0, 0.4256], ["Ga", 0.1667, 0.1667, 0.4256], ["Ga", 0.3333, 0.5, 0.4256], ["Ga", 0.5, 0.8333, 0.4256], ["Ga", 0.5, 0.3333, 0.4256], ["Ga", 0.6667, 0.6667, 0.4256], ["Ga", 0.8333, 1.0, 0.4256], ["Ga", 0.6667, 0.1667, 0.4256], ["Ga", 0.8333, 0.5, 0.4256], ["Ga", 0.0, 0.8333, 0.4256], ["Ga", 1.0, 0.3333, 0.4256], ["N", 0.0, 0.5, 0.4122], ["N", 0.1667, 0.8333, 0.4122], ["N", 0.0, 0.0, 0.4122], ["N", 0.1667, 0.3333, 0.4122], ["N", 0.3333, 0.6667, 0.4122], ["N", 0.3333, 0.1667, 0.4122], ["N", 0.5, 0.5, 0.4122], ["N", 0.6667, 0.8333, 0.4122], ["N", 0.5, 0.0, 0.4122], ["N", 0.6667, 0.3333, 0.4122], ["N", 0.8333, 0.6667, 0.4122], ["N", 0.8333, 0.1667, 0.4122], ["Ga", 0.0, 0.5, 0.3711], ["Ga", 0.1667, 0.8333, 0.3711], ["Ga", 0.0, 0.0, 0.3711], ["Ga", 0.1667, 0.3333, 0.3711], ["Ga", 0.3333, 0.6667, 0.3711], ["Ga", 0.3333, 0.1667, 0.3711], ["Ga", 0.5, 0.5, 0.3711], ["Ga", 0.6667, 0.8333, 0.3711], ["Ga", 0.5, 0.0, 0.3711], ["Ga", 0.6667, 0.3333, 0.3711], ["Ga", 0.8333, 0.6667, 0.3711], ["Ga", 0.8333, 0.1667, 0.3711], ["N", 0.1667, 0.6667, 0.3576], ["N", 0.3333, 1.0, 0.3576], ["N", 0.1667, 0.1667, 0.3576], ["N", 0.3333, 0.5, 0.3576], ["N", 0.5, 0.8333, 0.3576], ["N", 0.5, 0.3333, 0.3576], ["N", 0.6667, 0.6667, 0.3576], ["N", 0.8333, 1.0, 0.3576], ["N", 0.6667, 0.1667, 0.3576], ["N", 0.8333, 0.5, 0.3576], ["N", 0.0, 0.8333, 0.3576], ["N", 1.0, 0.3333, 0.3576], ["H", 0.3333, 1.0, 0.3362], ["H", 0.1667, 0.1667, 0.3362], ["H", 0.3333, 0.5, 0.3362], ["H", 0.5, 0.8333, 0.3362], ["H", 0.6667, 0.6667, 0.3362], ["H", 0.6667, 0.1667, 0.3362], ["H", 0.8333, 0.5, 0.3362], ["H", 0.0, 0.8333, 0.3362], ["H", 1.0, 0.3333, 0.3362], ["Ga", 0.0041, 0.4974, 0.0007], ["Ga", 0.1642, 0.8328, 0.9994], ["Ga", 0.0021, 0.0003, 0.0008], ["Ga", 0.1664, 0.3314, 0.9997], ["Ga", 0.336, 0.6648, 0.997], ["Ga", 0.3347, 0.1661, 0.002], ["Ga", 0.5036, 0.503, 0.0013], ["Ga", 0.6694, 0.8356, 0.9989], ["Ga", 0.4993, 0.9975, 0.0006], ["Ga", 0.6661, 0.3306, 0.003], ["Ga", 0.8376, 0.6649, 0.0016], ["Ga", 0.8363, 0.1704, 0.0022], ["N", 0.1696, 0.6669, 0.0123], ["N", 0.3349, 0.9991, 0.014], ["N", 0.1683, 0.1675, 0.0143], ["N", 0.3337, 0.4999, 0.0127], ["N", 0.5001, 0.8308, 0.0131], ["N", 0.5005, 0.3341, 0.0144], ["N", 0.67, 0.6696, 0.014], ["N", 0.8371, 0.0028, 0.0135], ["N", 0.6655, 0.163, 0.0143], ["N", 0.8365, 0.4956, 0.0146], ["N", 0.0016, 0.8346, 0.0148], ["N", 0.0028, 0.3333, 0.0146], ["Ga", 0.1678, 0.6672, 0.0537], ["Ga", 0.3335, 0.9994, 0.0546], ["Ga", 0.1665, 0.167, 0.0548], ["Ga", 0.333, 0.5006, 0.0539], ["Ga", 0.4997, 0.8322, 0.0539], ["Ga", 0.4997, 0.3337, 0.0551], ["Ga", 0.6672, 0.6677, 0.0545], ["Ga", 0.8337, 0.9997, 0.0545], ["Ga", 0.666, 0.1655, 0.0551], ["Ga", 0.8344, 0.4999, 0.055], ["Ga", 0.0007, 0.8338, 0.055], ["Ga", 0.0008, 0.3337, 0.055], ["N", 0.0, 0.5, 0.068], ["N", 0.1667, 0.8333, 0.068], ["N", 0.0, 0.0, 0.068], ["N", 0.1667, 0.3333, 0.068], ["N", 0.3333, 0.6667, 0.068], ["N", 0.3333, 0.1667, 0.068], ["N", 0.5, 0.5, 0.068], ["N", 0.6667, 0.8333, 0.068], ["N", 0.5, 0.0, 0.068], ["N", 0.6667, 0.3333, 0.068], ["N", 0.8333, 0.6667, 0.068], ["N", 0.8333, 0.1667, 0.068], ["Ga", 0.0, 0.5, 0.1091], ["Ga", 0.1667, 0.8333, 0.1091], ["Ga", 0.0, 0.0, 0.1091], ["Ga", 0.1667, 0.3333, 0.1091], ["Ga", 0.3333, 0.6667, 0.1091], ["Ga", 0.3333, 0.1667, 0.1091], ["Ga", 0.5, 0.5, 0.1091], ["Ga", 0.6667, 0.8333, 0.1091], ["Ga", 0.5, 0.0, 0.1091], ["Ga", 0.6667, 0.3333, 0.1091], ["Ga", 0.8333, 0.6667, 0.1091], ["Ga", 0.8333, 0.1667, 0.1091], ["N", 0.1667, 0.6667, 0.1225], ["N", 0.3333, 1.0, 0.1225], ["N", 0.1667, 0.1667, 0.1225], ["N", 0.3333, 0.5, 0.1225], ["N", 0.5, 0.8333, 0.1225], ["N", 0.5, 0.3333, 0.1225], ["N", 0.6667, 0.6667, 0.1225], ["N", 0.8333, 1.0, 0.1225], ["N", 0.6667, 0.1667, 0.1225], ["N", 0.8333, 0.5, 0.1225], ["N", 0.0, 0.8333, 0.1225], ["N", 1.0, 0.3333, 0.1225], ["Ga", 0.1667, 0.6667, 0.1636], ["Ga", 0.3333, 1.0, 0.1636], ["Ga", 0.1667, 0.1667, 0.1636], ["Ga", 0.3333, 0.5, 0.1636], ["Ga", 0.5, 0.8333, 0.1636], ["Ga", 0.5, 0.3333, 0.1636], ["Ga", 0.6667, 0.6667, 0.1636], ["Ga", 0.8333, 1.0, 0.1636], ["Ga", 0.6667, 0.1667, 0.1636], ["Ga", 0.8333, 0.5, 0.1636], ["Ga", 0.0, 0.8333, 0.1636], ["Ga", 1.0, 0.3333, 0.1636], ["N", 0.0, 0.5, 0.1771], ["N", 0.1667, 0.8333, 0.1771], ["N", 0.0, 0.0, 0.1771], ["N", 0.1667, 0.3333, 0.1771], ["N", 0.3333, 0.6667, 0.1771], ["N", 0.3333, 0.1667, 0.1771], ["N", 0.5, 0.5, 0.1771], ["N", 0.6667, 0.8333, 0.1771], ["N", 0.5, 0.0, 0.1771], ["N", 0.6667, 0.3333, 0.1771], ["N", 0.8333, 0.6667, 0.1771], ["N", 0.8333, 0.1667, 0.1771], ["Ga", 0.0, 0.5, 0.2182], ["Ga", 0.1667, 0.8333, 0.2182], ["Ga", 0.0, 0.0, 0.2182], ["Ga", 0.1667, 0.3333, 0.2182], ["Ga", 0.3333, 0.6667, 0.2182], ["Ga", 0.3333, 0.1667, 0.2182], ["Ga", 0.5, 0.5, 0.2182], ["Ga", 0.6667, 0.8333, 0.2182], ["Ga", 0.5, 0.0, 0.2182], ["Ga", 0.6667, 0.3333, 0.2182], ["Ga", 0.8333, 0.6667, 0.2182], ["Ga", 0.8333, 0.1667, 0.2182], ["N", 0.1667, 0.6667, 0.2316], ["N", 0.3333, 1.0, 0.2316], ["N", 0.1667, 0.1667, 0.2316], ["N", 0.3333, 0.5, 0.2316], ["N", 0.5, 0.8333, 0.2316], ["N", 0.5, 0.3333, 0.2316], ["N", 0.6667, 0.6667, 0.2316], ["N", 0.8333, 1.0, 0.2316], ["N", 0.6667, 0.1667, 0.2316], ["N", 0.8333, 0.5, 0.2316], ["N", 0.0, 0.8333, 0.2316], ["N", 1.0, 0.3333, 0.2316], ["H", 0.3333, 1.0, 0.253], ["H", 0.1667, 0.1667, 0.253], ["H", 0.3333, 0.5, 0.253], ["H", 0.5, 0.8333, 0.253], ["H", 0.6667, 0.6667, 0.253], ["H", 0.6667, 0.1667, 0.253], ["H", 0.8333, 0.5, 0.253], ["H", 0.0, 0.8333, 0.253], ["H", 1.0, 0.3333, 0.253], ["N", 0.7201, 0.2037, 0.7796], ["O", 0.8017, 0.9071, 0.8068], ["O", 0.5545, 0.632, 0.9135], ["Sn", 0.16, 0.5, 0.6448], ["Sn", 0.9947, 0.3074, 0.9363], ["Hf", 0.0783, 0.7239, 0.7752], ["Sn", 0.3231, 0.9132, 0.7239], ["O", 0.5064, 0.9894, 0.9608], ["N", 0.3904, 0.7712, 0.7364], ["O", 0.8993, 0.7133, 0.791], ["Sn", 0.6376, 0.2653, 0.7163], ["Hf", 0.3451, 0.7744, 0.8224], ["N", 0.2379, 0.6327, 0.6798], ["Hf", 0.4633, 0.0322, 0.8826], ["N", 0.4276, 0.3196, 0.6874], ["O", 0.4915, 0.9913, 0.6276], ["O", 0.1926, 0.8292, 0.8134], ["Sn", 0.099, 0.938, 0.6572], ["Hf", 0.0511, 0.4816, 0.7047], ["N", 0.1069, 0.4286, 0.7405], ["N", 0.379, 0.3921, 0.8617], ["O", 0.9204, 0.5336, 0.6836], ["N", 0.6167, 0.7096, 0.6881], ["N", 0.142, 0.4286, 0.9088], ["N", 0.8809, 0.4504, 0.8358], ["Sn", 0.1202, 0.9477, 0.8365], ["O", 0.6554, 0.3274, 0.9639], ["O", 0.8806, 0.1072, 0.916], ["O", 0.3724, 0.6257, 0.8864], ["N", 0.0439, 0.1103, 0.7469], ["O", 0.6653, 0.8308, 0.6277], ["O", 0.5996, 0.0078, 0.904], ["Sn", 0.8135, 0.9059, 0.7047], ["N", 0.6657, 0.3336, 0.6274], ["Hf", 0.0584, 0.473, 0.8166], ["Sn", 0.6543, 0.0722, 0.6546], ["N", 0.1679, 0.8542, 0.96], ["O", 0.3049, 0.8882, 0.9036], ["O", 0.3619, 0.2638, 0.7464], ["Sn", 0.2412, 0.2695, 0.7081], ["N", 0.6827, 0.4668, 0.7303], ["N", 1.0, 0.504, 0.6265], ["Sn", 0.9809, 0.1332, 0.8212], ["Sn", 0.8328, 0.4889, 0.9452], ["O", 0.4942, 0.8939, 0.6762], ["Sn", 0.3183, 0.8297, 0.652], ["N", 0.8436, 0.6555, 0.9632], ["O", 0.5028, 0.7004, 0.8341], ["O", 0.1485, 0.3248, 0.9616], ["Sn", 0.4943, 0.3297, 0.9423], ["Sn", 0.3181, 0.8332, 0.9419], ["Hf", 0.9012, 0.9744, 0.8909], ["O", 0.9928, 0.0034, 0.6284], ["N", 0.1624, 0.8367, 0.6309], ["O", 0.8423, 0.3188, 0.7213], ["O", 0.3288, 0.165, 0.6288], ["Sn", 0.4351, 0.7112, 0.6986], ["N", 0.6886, 0.8535, 0.9595], ["N", 0.2026, 0.9194, 0.7552], ["O", 0.6874, 0.547, 0.8641], ["Sn", 0.2968, 0.5676, 0.7565], ["Sn", 0.1175, 0.0053, 0.9505], ["O", 0.1215, 0.0637, 0.9095], ["O", 0.9878, 0.4668, 0.9612], ["Sn", 0.3409, 0.5325, 0.9289], ["N", 0.9625, 0.1387, 0.7507], ["O", 0.506, 0.4988, 0.6286], ["O", 0.2081, 0.6013, 0.8436], ["Sn", 0.2163, 0.4528, 0.8698], ["O", 0.691, 0.5285, 0.6699], ["Sn", 0.2998, 0.2092, 0.8903], ["O", 0.9268, 0.7992, 0.6814], ["Sn", 0.6045, 0.0023, 0.7625], ["Sn", 0.9857, 0.1611, 0.6516], ["Sn", 0.5594, 0.5095, 0.7044], ["O", 0.8775, 0.797, 0.7365], ["O", 0.7141, 0.8398, 0.8698], ["O", 0.022, 0.0502, 0.8564], ["O", 0.3517, 0.4648, 0.783], ["O", 0.9561, 0.7707, 0.849], ["O", 0.1016, 0.1016, 0.6765], ["Sn", 0.6834, 0.3767, 0.8869], ["Sn", 0.6679, 0.6753, 0.6466], ["O", 0.3472, 0.3539, 0.9212], ["Sn", 0.8817, 0.6471, 0.7123], ["O", 0.8281, 0.6672, 0.626], ["O", 0.5141, 0.5065, 0.9624], ["O", 0.1492, 0.3263, 0.6272], ["O", 0.6094, 0.6321, 0.7633], ["Sn", 0.7374, 0.244, 0.8232], ["N", 0.105, 0.061, 0.8027], ["N", 0.3045, 0.0862, 0.8566], ["O", 0.7203, 0.9199, 0.7486], ["O", 0.6791, 0.4916, 0.9203], ["O", 0.0458, 0.6512, 0.7317], ["O", 0.8276, 0.1833, 0.963], ["O", 0.8053, 0.0603, 0.6757], ["O", 0.0802, 0.3288, 0.8417], ["O", 0.6158, 0.2075, 0.6761], ["Sn", 0.8355, 0.4996, 0.6447], ["O", 0.8689, 0.8236, 0.9151], ["O", 0.6196, 0.4693, 0.8104], ["O", 0.2543, 0.9226, 0.6849], ["N", 0.5188, 0.0732, 0.7334], ["O", 0.4265, 0.2291, 0.7958], ["O", 0.2211, 0.6433, 0.7884], ["O", 0.0449, 0.3433, 0.675], ["Hf", 0.7136, 0.7013, 0.9406], ["O", 0.3916, 0.5229, 0.7211], ["Sn", 0.4961, 0.3105, 0.6485], ["Sn", 0.7826, 0.7992, 0.7725], ["Hf", 0.5077, 0.4345, 0.7737], ["Sn", 0.548, 0.6258, 0.8713], ["O", 0.0074, 0.294, 0.7941], ["Sn", 0.913, 0.3313, 0.7611], ["Sn", 0.2525, 0.1037, 0.7731], ["O", 0.3258, 0.6721, 0.6262], ["O", 0.4735, 0.9261, 0.8485], ["O", 0.96, 0.5098, 0.7818], ["O", 0.3302, 0.168, 0.9628], ["O", 0.8275, 0.1614, 0.627], ["N", 0.7973, 0.1094, 0.8389], ["O", 0.8366, 0.3778, 0.9113], ["Hf", 0.686, 0.0154, 0.9407], ["Sn", 0.654, 0.9044, 0.8342], ["N", 0.4877, 0.2201, 0.9052], ["Sn", 0.8177, 0.5955, 0.8294], ["Sn", 0.4515, 0.285, 0.8359], ["N", 0.5979, 0.2373, 0.8527], ["N", 0.3358, 0.6703, 0.9565], ["O", 0.5168, 0.886, 0.7963]]}, "definitions": "The barrier for holes is the channel's valence edge less the insulator's, and that for electrons is the insulator's conduction edge less the channel's. By our own rule, the glass's valence edge passes over one filled level for every 20 anions, which in oxides usually puts it 0.2 to 0.7 eV under the highest, and with nitrogen can put it further. Its conduction edge passes over up to as many empty levels that are spread over fewer than ten atoms.", "notes_on_the_results": {"known_limit": "Against 12 measured cases on GaN and SiC, ten of this method's conduction edges were within about 0.8 eV, as often high as low. MgO's was about 3 eV too low, and that of an oxide of Al and Ti 1.5 eV too high. So a change in the barrier for electrons between insulators was no better than predicting none. "}, "run_times": ["r²SCAN and HSE06 on the channel's crystal (4 atoms): 11 s on 16 vCPUs (Intel Xeon).", "melt, quench and vibrations of the glass with PET-MAD, 6 runs (110 atoms): 2,010 to 2,147 s each on 4 vCPUs (AMD EPYC).", "r²SCAN relaxation of the glass in the DFT code, 6 runs (110 atoms): 217 to 1,774 s each on 16 vCPUs (AMD EPYC, Intel Xeon).", "levels of the glass in the DFT code, once with HSE06 and twice with dielectric-dependent PBE0, 6 runs (110 atoms): 431 to 950 s each on 16 vCPUs (AMD EPYC, Intel Xeon).", "melt and quench of the insulator on the channel with PET-MAD, 10 runs (299 atoms): 1,138 to 5,496 s each on 16 vCPUs (AMD EPYC, Intel Xeon).", "r²SCAN relaxation of the stack in the DFT code, 10 runs (389 atoms): 470 to 986 s each on 16 vCPUs (AMD EPYC, Intel Xeon)."]}